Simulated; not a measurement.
{"formula": "KCuCrSe3", "space_group": "P2_1/m", "property": "Bader charges", "method": {"name": "r²SCAN, with Bader's analysis of the density", "program": "our DFT code", "known_error": "In our tests on over 100 crystals, our DFT code's and VASP's mean charges of an element differed by 0.01 e in the median, and by about 0.3 e at most, in perchlorates, where our DFT code's match a calculation with all the electrons."}, "notes": ["Sites are numbered by element in the order of the structure's list, and are given only where an element's atoms differ by 0.05 e or more.", "A Bader charge is not an oxidation state: in a salt it's usually smaller, and in an alloy it also counts how the atoms share the space.", "Our own script averages the atoms' charges, and gives any maximum of the density on a bond between two like atoms of a non-metal or metalloid to those atoms.", "Electrons between the atoms, as in an electride, count as an atom's unless the density has a maximum there.", "The remaining notes are on the crystal's structure and ground state.", "Without a U, r²SCAN can turn an insulating sulfide or selenide with moments into a metal, as r²SCAN did GaV₄S₈ in our tests, though most such metals had no gap in HSE06 either.", "r²SCAN can give a metal moments that are too large, or that the real one lacks, and can choose the wrong order."], "caution": "The crystal's structure or ground state is in some doubt; see the notes after the results.", "structure": {"cell": {"a": 8.576, "b": 3.744, "c": 9.451, "beta": 113.37}, "sites": [["K", "2e", 0.222, 0.25, 0.25], ["Cu", "2e", 0.0786, 0.25, 0.5992], ["Cr", "2e", 0.6767, 0.25, 0.15], ["Se", "2e", 0.1271, 0.25, 0.864], ["Se", "2e", 0.5294, 0.25, 0.8593], ["Se", "2e", 0.7709, 0.25, 0.4476]], "relaxed_in": "r²SCAN", "starting_structure": "a calculated one from the Alexandria database"}, "values": {"mean_charges_e": {"K": 0.82, "Cu": 0.41, "Cr": 1.26, "Se": -0.83}, "charges_of_unlike_sites_e": {"Se1": -0.9, "Se2": -0.86, "Se3": -0.73}, "mean_basin_volumes_Å3": {"K": 21.5, "Cu": 12.8, "Cr": 10.7, "Se": 31.0}}, "ground_state": {"method": "r²SCAN", "program": "our DFT code", "energy_above_hull_meV_per_atom": 3, "magnetic_order": "ferromagnetic", "kind_of_order_is_decided_in_this_method": false}, "notes_on_the_results": {"notes": ["The remaining notes are on the crystal's structure and ground state.", "The magnetic order is undecided, since the lowest states are too close to rank with confidence."]}, "run_times": {"this_property": ["Our DFT code, r²SCAN single point with Bader charges (12 atoms, 320 k-points, spin-polarised): 57 s on 16 vCPUs (AMD EPYC)."]}}